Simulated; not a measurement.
{"formula": "C8H8BrNO4S", "space_group": "P-1", "property": "electric field gradients and quadrupole couplings", "method": {"name": "r²SCAN+rVV10", "program": "dft", "known_error": "In our tests on 74 crystals, 83 quadrupole couplings of various elements lay typically 10% from the measured ones, and within 25% four times in five, though small ones can be far off."}, "notes": ["The gradients are for atoms at rest. Vzz is the tensor's principal value of largest size. A coupling is the size of eQVzz/h, for the isotope's tabulated quadrupole moment Q (Stone, IAEA, INDC(NDS)-0833, 2021). A site's number counts its element's sites in the structure's order.", "Our tests had no ²H, and no ¹⁴N in a molecule. Where water or a CH₃, NH₃ or NH₄ group turns, a measured coupling is an average, and can be far smaller.", "The remaining notes are on the crystal's structure and ground state.", "In a crystal of molecules, the gap in r²SCAN+rVV10 was typically 35 to 45% narrower than by G₀W₀ in our tests."], "values": {"sites": {"C1": {"Vzz_1e21_V_per_m2": -2.1, "asymmetry": 0.11}, "C2": {"Vzz_1e21_V_per_m2": -3.62, "asymmetry": 0.48}, "C3": {"Vzz_1e21_V_per_m2": 2.67, "asymmetry": 0.3}, "C4": {"Vzz_1e21_V_per_m2": 4.28, "asymmetry": 0.78}, "C5": {"Vzz_1e21_V_per_m2": 3.14, "asymmetry": 0.13}, "C6": {"Vzz_1e21_V_per_m2": 3.31, "asymmetry": 0.25}, "C7": {"Vzz_1e21_V_per_m2": 2.56, "asymmetry": 0.22}, "C8": {"Vzz_1e21_V_per_m2": 3.0, "asymmetry": 0.53}, "H1": {"Vzz_1e21_V_per_m2": 3.4, "asymmetry": 0.22, "isotope": "2H", "quadrupole_coupling_size_MHz": 0.235, "highest_NQR_line_MHz": 0.189}, "H2": {"Vzz_1e21_V_per_m2": 2.78, "asymmetry": 0.07, "isotope": "2H", "quadrupole_coupling_size_MHz": 0.192, "highest_NQR_line_MHz": 0.147}, "H3": {"Vzz_1e21_V_per_m2": 2.34, "asymmetry": 0.15, "isotope": "2H", "quadrupole_coupling_size_MHz": 0.162, "highest_NQR_line_MHz": 0.128}, "H4": {"Vzz_1e21_V_per_m2": 2.64, "asymmetry": 0.09, "isotope": "2H", "quadrupole_coupling_size_MHz": 0.183, "highest_NQR_line_MHz": 0.141}, "H5": {"Vzz_1e21_V_per_m2": 2.81, "asymmetry": 0.07, "isotope": "2H", "quadrupole_coupling_size_MHz": 0.194, "highest_NQR_line_MHz": 0.149}, "H6": {"Vzz_1e21_V_per_m2": 2.76, "asymmetry": 0.05, "isotope": "2H", "quadrupole_coupling_size_MHz": 0.191, "highest_NQR_line_MHz": 0.145}, "H7": {"Vzz_1e21_V_per_m2": 2.89, "asymmetry": 0.07, "isotope": "2H", "quadrupole_coupling_size_MHz": 0.199, "highest_NQR_line_MHz": 0.153}, "H8": {"Vzz_1e21_V_per_m2": 2.65, "asymmetry": 0.09, "isotope": "2H", "quadrupole_coupling_size_MHz": 0.183, "highest_NQR_line_MHz": 0.141}, "O1": {"Vzz_1e21_V_per_m2": -12.5, "asymmetry": 0.4, "isotope": "17O", "quadrupole_coupling_size_MHz": 7.72, "highest_NQR_line_MHz": 2.25}, "O2": {"Vzz_1e21_V_per_m2": 11.9, "asymmetry": 0.07, "isotope": "17O", "quadrupole_coupling_size_MHz": 7.38, "highest_NQR_line_MHz": 2.21}, "O3": {"Vzz_1e21_V_per_m2": 12.5, "asymmetry": 0.17, "isotope": "17O", "quadrupole_coupling_size_MHz": 7.73, "highest_NQR_line_MHz": 2.31}, "O4": {"Vzz_1e21_V_per_m2": 11.4, "asymmetry": 0.19, "isotope": "17O", "quadrupole_coupling_size_MHz": 7.07, "highest_NQR_line_MHz": 2.1}, "N": {"Vzz_1e21_V_per_m2": -11.9, "asymmetry": 0.3, "isotope": "14N", "quadrupole_coupling_size_MHz": 5.87, "highest_NQR_line_MHz": 4.84}, "S": {"Vzz_1e21_V_per_m2": 3.92, "asymmetry": 0.12, "isotope": "33S", "quadrupole_coupling_size_MHz": 6.58, "highest_NQR_line_MHz": 3.3}, "Br": {"Vzz_1e21_V_per_m2": 73.8, "asymmetry": 0.11, "Vzz_axis": "towards a neighbouring C", "isotope": "79Br", "quadrupole_coupling_size_MHz": 551, "highest_NQR_line_MHz": 276}}}, "structure": {"cell": {"a": 4.926, "b": 7.909, "c": 12.54, "alpha": 81.66, "beta": 90.53, "gamma": 82.41}, "sites": [["C", "2i", 0.0646, 0.1935, 0.2529], ["C", "2i", 0.0959, 0.0948, 0.6299], ["C", "2i", 0.1257, 0.886, 0.3033], ["C", "2i", 0.1219, 0.1991, 0.9237], ["C", "2i", 0.1563, 0.7884, 0.6793], ["C", "2i", 0.2059, 0.0326, 0.2436], ["C", "2i", 0.238, 0.9341, 0.6202], ["C", "2i", 0.2362, 0.3509, 0.8614], ["H", "2i", 0.1792, 0.5715, 0.9413], ["H", "2i", 0.2314, 0.7591, 0.2969], ["H", "2i", 0.203, 0.9523, 0.9612], ["H", "2i", 0.2212, 0.3394, 0.7757], ["H", "2i", 0.2669, 0.6624, 0.6733], ["H", "2i", 0.3763, 0.0214, 0.19], ["H", "2i", 0.4108, 0.9212, 0.568], ["H", "2i", 0.4539, 0.3395, 0.8825], ["O", "2i", 0.0953, 0.788, 0.0285], ["O", "2i", 0.2496, 0.4877, 0.2565], ["O", "2i", 0.2781, 0.0538, 0.9188], ["O", "2i", 0.3652, 0.3253, 0.1035], ["N", "2i", 0.1033, 0.5154, 0.8817], ["S", "2i", 0.17, 0.3811, 0.1806], ["Br", "2i", 0.2087, 0.2951, 0.55]], "relaxed_in": "r²SCAN+rVV10", "starting_structure": "a measured one from the Crystallography Open Database"}, "ground_state": {"method": "r²SCAN+rVV10", "program": "dft", "energy_above_hull_meV_per_atom": 256, "magnetic_order": "none"}, "notes_on_the_results": {"notes": ["By Löwdin's projections, Br's p orbital along the axis of Vzz holds 1.20 electrons, and the two across it 1.93 each on average. These counts move charge from anions to cations, so they compare only between sites with like neighbours, and to about 0.03 electron. In our tests such counts followed large changes of a gradient, but not always those of about 10%.", "The remaining notes are on the crystal's structure and ground state.", "Its volume ends 7% smaller than in the measured structure from which it began. The calculation leaves out thermal and zero-point expansion."]}, "run_times": {"this_property": ["r²SCAN+rVV10 single point with electric field gradients (46 atoms, 96 k-points): 22 s on 16 vCPUs (AMD EPYC).", "r²SCAN+rVV10 single point (46 atoms, 96 k-points): 29 s on 16 vCPUs (AMD EPYC).", "Together these used 14 vCPU-minutes."]}}